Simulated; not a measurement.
{"series": "Loss of X from VCl3X as a radical, in the gas", "what_changes": "the ligand X", "about": "These values are gathered from the members' own records, and the series may have further members that aren't given here. A pair of members is compared in the methods that have both. The methods disagree on it if two put it in opposite orders, each by more than any stated margin, and it's otherwise too close to tell if one is within that margin. Signs are counted likewise. A percentage is null where the mean size is within the margin. Agreement between methods doesn't show that they're right.", "quantities": [{"quantity": "the reaction's enthalpy at 298 K, in kJ/mol", "methods_and_checks": ["Single points, in Gaussian bases, on PBE0-D3(BJ) structures, with shared vibrational and spin–orbit terms. CCSD(T) is in a triple-zeta basis, with MP2's correction to quadruple zeta. A member may never have been made. The check that follows covers only the members that are marked as within it. On 30 measured transition metals' bond enthalpies (nearly all to F, Cl or methyl, and none of them to Zr or Hf), ωB97M-V is off by a mean of 18 kJ/mol (4.8%), and passes the marks that were set beforehand."], "members": [{"member": "VHCl3 (X = H)", "note": "The DFT code warned of VCl3 in CCSD(T) (reference not lowest), so that method's value is less sure.", "ωB97M-V": 164.3, "PBE0-D3(BJ)": 162.3, "r²SCAN-D4": 194.5, "ωB97M(2)": 186.9, "CCSD(T)": 186.0}, {"member": "VMeCl3 (X = Me)", "note": "It's within the check. The DFT code warned of VCl3 in CCSD(T) (reference not lowest), so that method's value is less sure.", "ωB97M-V": 162.9, "PBE0-D3(BJ)": 168.3, "r²SCAN-D4": 187.4, "ωB97M(2)": 189.8, "CCSD(T)": 183.0}, {"member": "VEtCl3 (X = Et)", "note": "It's within the check. ωB97M-V's reaction energy is 27 kJ/mol below CCSD(T)'s 192 (both electronic), so the main value is unsure. The DFT code warned of VCl3 in CCSD(T) (reference not lowest), so that method's value is less sure.", "ωB97M-V": 154.9, "PBE0-D3(BJ)": 159.4, "r²SCAN-D4": 178.2, "ωB97M(2)": 185.1, "CCSD(T)": 181.6}, {"member": "V(nPr)Cl3 (X = nPr, propyl)", "note": "It's within the check. ωB97M-V's reaction energy is 28 kJ/mol below CCSD(T)'s 198 (both electronic), so the main value is unsure. The DFT code warned of VCl3 in CCSD(T) (reference not lowest), so that method's value is less sure.", "ωB97M-V": 160.2, "PBE0-D3(BJ)": 163.2, "r²SCAN-D4": 181.6, "ωB97M(2)": 191.8, "CCSD(T)": 188.0}, {"member": "V(iPr)Cl3 (X = iPr, isopropyl)", "note": "It's within the check. ωB97M-V's reaction energy is 32 kJ/mol below CCSD(T)'s 192 (both electronic), so the main value is unsure. The DFT code warned of VCl3 in CCSD(T) (reference not lowest), so that method's value is less sure.", "ωB97M-V": 150.4, "PBE0-D3(BJ)": 153.1, "r²SCAN-D4": 172.0, "ωB97M(2)": 183.5, "CCSD(T)": 182.3}, {"member": "V(iBu)Cl3 (X = iBu, isobutyl)", "note": "It's within the check. ωB97M-V's reaction energy is 29 kJ/mol below CCSD(T)'s 203 (both electronic), so the main value is unsure. The DFT code warned of VCl3 in CCSD(T) (reference not lowest), so that method's value is less sure.", "ωB97M-V": 164.4, "PBE0-D3(BJ)": 167.5, "r²SCAN-D4": 185.5, "ωB97M(2)": 196.7, "CCSD(T)": 193.1}, {"member": "V(tBu)Cl3 (X = tBu, tert-butyl)", "note": "It's within the check. ωB97M-V's reaction energy is 35 kJ/mol below CCSD(T)'s 195 (both electronic), so the main value is unsure. The DFT code warned of VCl3 in CCSD(T) (reference not lowest), so that method's value is less sure.", "ωB97M-V": 150.6, "PBE0-D3(BJ)": 149.0, "r²SCAN-D4": 166.7, "ωB97M(2)": 185.7, "CCSD(T)": 185.7}, {"member": "V(CF3)Cl3 (X = CF3, trifluoromethyl)", "note": "It's within the check. The DFT code warned of VCl3 in CCSD(T) (reference not lowest), so that method's value is less sure.", "ωB97M-V": 143.5, "PBE0-D3(BJ)": 138.9, "r²SCAN-D4": 173.3, "ωB97M(2)": 172.3, "CCSD(T)": 163.5}, {"member": "V(vinyl)Cl3 (X = vinyl, vinyl)", "note": "ωB97M-V's reaction energy is 26 kJ/mol below CCSD(T)'s 229 (both electronic), so the main value is unsure. The DFT code warned of VCl3 in CCSD(T) (reference not lowest), so that method's value is less sure.", "ωB97M-V": 190.9, "PBE0-D3(BJ)": 199.7, "r²SCAN-D4": 220.7, "ωB97M(2)": 225.7, "CCSD(T)": 217.4}, {"member": "VPhCl3 (X = Ph)", "note": "ωB97M-V's reaction energy is 31 kJ/mol below CCSD(T)'s 239 (both electronic), so the main value is unsure. The DFT code warned of VCl3 in CCSD(T) (reference not lowest), so that method's value is less sure.", "ωB97M-V": 199.4, "PBE0-D3(BJ)": 208.0, "r²SCAN-D4": 227.8, "ωB97M(2)": 238.0, "CCSD(T)": 230.5}, {"member": "V(SiH3)Cl3 (X = SiH3, silyl)", "note": "The DFT code warned of VCl3 in CCSD(T) (reference not lowest), so that method's value is less sure.", "ωB97M-V": 132.5, "PBE0-D3(BJ)": 131.8, "r²SCAN-D4": 149.0, "ωB97M(2)": 158.0, "CCSD(T)": 150.5}, {"member": "V(SiMe3)Cl3 (X = SiMe3, trimethylsilyl)", "note": "The DFT code warned of VCl3 in CCSD(T) (reference not lowest), so that method's value is less sure.", "ωB97M-V": 165.1, "PBE0-D3(BJ)": 156.4, "r²SCAN-D4": 168.9, "ωB97M(2)": 184.1, "CCSD(T)": 181.9}, {"member": "VFCl3 (X = F)", "note": "It's within the check. The DFT code warned of VCl3 in CCSD(T) (reference not lowest), so that method's value is less sure.", "ωB97M-V": 422.3, "PBE0-D3(BJ)": 428.5, "r²SCAN-D4": 479.1, "ωB97M(2)": 452.9, "CCSD(T)": 440.0}, {"member": "VCl4 (X = Cl)", "note": "It's within the check. The DFT code warned of VCl3 in CCSD(T) (reference not lowest), so that method's value is less sure.", "ωB97M-V": 275.8, "PBE0-D3(BJ)": 293.9, "r²SCAN-D4": 336.9, "ωB97M(2)": 316.3, "CCSD(T)": 297.5}, {"member": "VCl3Br (X = Br)", "note": "It's within the check. ωB97M-V's reaction energy is 38 kJ/mol below CCSD(T)'s 257 (both electronic), so the main value is unsure. The DFT code warned of VCl3 in CCSD(T) (reference not lowest), so that method's value is less sure.", "ωB97M-V": 201.2, "PBE0-D3(BJ)": 230.8, "r²SCAN-D4": 274.4, "ωB97M(2)": 259.1, "CCSD(T)": 239.2}, {"member": "VCl3I (X = I)", "note": "It's within the check. ωB97M-V's reaction energy is 45 kJ/mol below CCSD(T)'s 201 (both electronic), so the main value is unsure. The DFT code warned of VCl3 in CCSD(T) (reference not lowest), so that method's value is less sure.", "ωB97M-V": 124.3, "PBE0-D3(BJ)": 159.5, "r²SCAN-D4": 198.7, "ωB97M(2)": 191.5, "CCSD(T)": 169.3}, {"member": "VCl3(NCO) (X = NCO, isocyanato)", "note": "ωB97M-V's reaction energy is 32 kJ/mol below CCSD(T)'s 327 (both electronic), so the main value is unsure. The DFT code warned of VCl3 in CCSD(T) (reference not lowest), so that method's value is less sure.", "ωB97M-V": 285.9, "PBE0-D3(BJ)": 308.2, "r²SCAN-D4": 341.1, "ωB97M(2)": 332.1, "CCSD(T)": 318.0}, {"member": "VCl3(NH2) (X = NH2, amido)", "note": "ωB97M-V's reaction energy is 28 kJ/mol below CCSD(T)'s 308 (both electronic), so the main value is unsure. The DFT code warned of VCl3 in CCSD(T) (reference not lowest), so that method's value is less sure.", "ωB97M-V": 266.7, "PBE0-D3(BJ)": 276.1, "r²SCAN-D4": 304.8, "ωB97M(2)": 305.5, "CCSD(T)": 295.1}, {"member": "VCl3(NHMe) (X = NHMe, methylamido)", "note": "ωB97M-V's reaction energy is 40 kJ/mol below CCSD(T)'s 310 (both electronic), so the main value is unsure. The DFT code warned of VCl3 in CCSD(T) (reference not lowest), so that method's value is less sure.", "ωB97M-V": 257.2, "PBE0-D3(BJ)": 267.7, "r²SCAN-D4": 295.3, "ωB97M(2)": 304.4, "CCSD(T)": 297.6}, {"member": "VCl3(NHtBu) (X = NHtBu, tert-butylamido)", "note": "ωB97M-V's reaction energy is 44 kJ/mol below CCSD(T)'s 320 (both electronic), so the main value is unsure. The DFT code warned of VCl3 in CCSD(T) (reference not lowest), so that method's value is less sure.", "ωB97M-V": 265.1, "PBE0-D3(BJ)": 275.7, "r²SCAN-D4": 301.5, "ωB97M(2)": 314.5, "CCSD(T)": 308.9}, {"member": "VCl3(NMe2) (X = NMe2, dimethylamido)", "note": "ωB97M-V's reaction energy is 48 kJ/mol below CCSD(T)'s 306 (both electronic), so the main value is unsure. The DFT code warned of VCl3 in CCSD(T) (reference not lowest), so that method's value is less sure.", "ωB97M-V": 245.9, "PBE0-D3(BJ)": 256.9, "r²SCAN-D4": 283.9, "ωB97M(2)": 298.0, "CCSD(T)": 294.2}, {"member": "VCl3(NEt2) (X = NEt2, diethylamido)", "note": "ωB97M-V's reaction energy is 52 kJ/mol below CCSD(T)'s 311 (both electronic), so the main value is unsure. The DFT code warned of VCl3 in CCSD(T) (reference not lowest), so that method's value is less sure.", "ωB97M-V": 245.6, "PBE0-D3(BJ)": 256.2, "r²SCAN-D4": 281.8, "ωB97M(2)": 299.5, "CCSD(T)": 297.4}, {"member": "VCl3(NiPr2) (X = NiPr2, diisopropylamido)", "note": "ωB97M-V's reaction energy is 51 kJ/mol below CCSD(T)'s 315 (both electronic), so the main value is unsure. The DFT code warned of VCl3 in CCSD(T) (reference not lowest), so that method's value is less sure.", "ωB97M-V": 252.7, "PBE0-D3(BJ)": 262.8, "r²SCAN-D4": 286.3, "ωB97M(2)": 306.7, "CCSD(T)": 303.3}, {"member": "VCl3(hmds) (X = hmds, bis(trimethylsilyl)amido)", "ωB97M-V": 293.9, "PBE0-D3(BJ)": 304.6, "r²SCAN-D4": 323.5, "ωB97M(2)": 345.8}, {"member": "VCl3(OH) (X = OH, hydroxo)", "note": "The DFT code warned of VCl3 in CCSD(T) (reference not lowest), so that method's value is less sure.", "ωB97M-V": 332.7, "PBE0-D3(BJ)": 340.0, "r²SCAN-D4": 379.2, "ωB97M(2)": 370.0, "CCSD(T)": 357.6}, {"member": "VCl3(OEt) (X = OEt, ethoxo)", "note": "ωB97M-V's reaction energy is 42 kJ/mol below CCSD(T)'s 354 (both electronic), so the main value is unsure. The DFT code warned of VCl3 in CCSD(T) (reference not lowest), so that method's value is less sure.", "ωB97M-V": 297.1, "PBE0-D3(BJ)": 302.3, "r²SCAN-D4": 338.6, "ωB97M(2)": 346.5, "CCSD(T)": 339.0}, {"member": "VCl3(OiPr) (X = OiPr, isopropoxo)", "note": "ωB97M-V's reaction energy is 41 kJ/mol below CCSD(T)'s 361 (both electronic), so the main value is unsure. The DFT code warned of VCl3 in CCSD(T) (reference not lowest), so that method's value is less sure.", "ωB97M-V": 308.9, "PBE0-D3(BJ)": 314.1, "r²SCAN-D4": 349.7, "ωB97M(2)": 357.9, "CCSD(T)": 349.8}, {"member": "VCl3(OtBu) (X = OtBu, tert-butoxo)", "note": "ωB97M-V's reaction energy is 41 kJ/mol below CCSD(T)'s 364 (both electronic), so the main value is unsure. The DFT code warned of VCl3 in CCSD(T) (reference not lowest), so that method's value is less sure.", "ωB97M-V": 312.3, "PBE0-D3(BJ)": 317.1, "r²SCAN-D4": 351.1, "ωB97M(2)": 361.5, "CCSD(T)": 353.7}, {"member": "VCl3(OSiMe3) (X = OSiMe3, trimethylsiloxo)", "note": "ωB97M-V's reaction energy is 37 kJ/mol below CCSD(T)'s 417 (both electronic), so the main value is unsure. The DFT code warned of VCl3 in CCSD(T) (reference not lowest), so that method's value is less sure.", "ωB97M-V": 370.1, "PBE0-D3(BJ)": 375.9, "r²SCAN-D4": 406.0, "ωB97M(2)": 414.9, "CCSD(T)": 407.3}, {"member": "VCl3(SH) (X = SH, sulfanyl)", "note": "ωB97M-V's reaction energy is 32 kJ/mol below CCSD(T)'s 238 (both electronic), so the main value is unsure. The DFT code warned of VCl3 in CCSD(T) (reference not lowest), so that method's value is less sure.", "ωB97M-V": 198.2, "PBE0-D3(BJ)": 219.4, "r²SCAN-D4": 257.0, "ωB97M(2)": 248.9, "CCSD(T)": 229.7}, {"member": "VCl3(SMe) (X = SMe, methanethiolato)", "note": "ωB97M-V's reaction energy is 40 kJ/mol below CCSD(T)'s 245 (both electronic), so the main value is unsure. The DFT code warned of VCl3 in CCSD(T) (reference not lowest), so that method's value is less sure.", "ωB97M-V": 192.9, "PBE0-D3(BJ)": 214.4, "r²SCAN-D4": 252.6, "ωB97M(2)": 250.5, "CCSD(T)": 232.8}], "agreement": {"margin": 4.0, "all methods": {"on_each_member's_sign": {"agree": 31, "disagree": 0}, "on_each_pair's_order": {"agree": 399, "disagree": 27, "too_close_to_tell": 39}}, "PBE0-D3(BJ) against ωB97M-V": {"on_each_member's_sign": {"agree": 31, "disagree": 0}, "on_each_pair's_order": {"agree": 432, "disagree": 7, "too_close_to_tell": 26}, "mean_difference": 8.83, "mean_absolute_difference_as_percent_of_the_mean_size": 4.4, "mean_absolute_difference_in_changes_between_members_as_percent_of_their_mean_size": 12.0}, "r²SCAN-D4 against ωB97M-V": {"on_each_member's_sign": {"agree": 31, "disagree": 0}, "on_each_pair's_order": {"agree": 424, "disagree": 17, "too_close_to_tell": 24}, "mean_difference": 37.4, "mean_absolute_difference_as_percent_of_the_mean_size": 16.4, "mean_absolute_difference_in_changes_between_members_as_percent_of_their_mean_size": 22.0}, "ωB97M(2) against ωB97M-V": {"on_each_member's_sign": {"agree": 31, "disagree": 0}, "on_each_pair's_order": {"agree": 424, "disagree": 10, "too_close_to_tell": 31}, "mean_difference": 41.5, "mean_absolute_difference_as_percent_of_the_mean_size": 18.1, "mean_absolute_difference_in_changes_between_members_as_percent_of_their_mean_size": 16.0}, "CCSD(T) against ωB97M-V": {"on_each_member's_sign": {"agree": 30, "disagree": 0}, "on_each_pair's_order": {"agree": 389, "disagree": 8, "too_close_to_tell": 38}, "mean_difference": 32.7, "mean_absolute_difference_as_percent_of_the_mean_size": 14.4, "mean_absolute_difference_in_changes_between_members_as_percent_of_their_mean_size": 13.9}}}, {"quantity": "the length of the bond that breaks, in Å", "methods_and_checks": ["Relaxed in PBE0-D3(BJ), in the DFT code. On 33 measured gas-phase bond lengths, PBE0-D3(BJ) is off by a mean of 0.009 Å (0.5%), and passes the marks that were set beforehand."], "members": [{"member": "VHCl3 (X = H)", "PBE0-D3(BJ)": 1.588}, {"member": "VMeCl3 (X = Me)", "PBE0-D3(BJ)": 1.977}, {"member": "VEtCl3 (X = Et)", "PBE0-D3(BJ)": 1.976}, {"member": "V(nPr)Cl3 (X = nPr, propyl)", "PBE0-D3(BJ)": 1.969}, {"member": "V(iPr)Cl3 (X = iPr, isopropyl)", "PBE0-D3(BJ)": 1.973}, {"member": "V(iBu)Cl3 (X = iBu, isobutyl)", "PBE0-D3(BJ)": 1.971}, {"member": "V(tBu)Cl3 (X = tBu, tert-butyl)", "PBE0-D3(BJ)": 1.986}, {"member": "V(CF3)Cl3 (X = CF3, trifluoromethyl)", "PBE0-D3(BJ)": 2.065}, {"member": "V(vinyl)Cl3 (X = vinyl, vinyl)", "PBE0-D3(BJ)": 1.957}, {"member": "VPhCl3 (X = Ph)", "PBE0-D3(BJ)": 1.962}, {"member": "V(SiH3)Cl3 (X = SiH3, silyl)", "PBE0-D3(BJ)": 2.475}, {"member": "V(SiMe3)Cl3 (X = SiMe3, trimethylsilyl)", "PBE0-D3(BJ)": 2.497}, {"member": "VFCl3 (X = F)", "PBE0-D3(BJ)": 1.708}, {"member": "VCl4 (X = Cl)", "PBE0-D3(BJ)": 2.125}, {"member": "VCl3Br (X = Br)", "PBE0-D3(BJ)": 2.272}, {"member": "VCl3I (X = I)", "PBE0-D3(BJ)": 2.487}, {"member": "VCl3(NCO) (X = NCO, isocyanato)", "PBE0-D3(BJ)": 1.81}, {"member": "VCl3(NH2) (X = NH2, amido)", "PBE0-D3(BJ)": 1.788}, {"member": "VCl3(NHMe) (X = NHMe, methylamido)", "PBE0-D3(BJ)": 1.781}, {"member": "VCl3(NHtBu) (X = NHtBu, tert-butylamido)", "PBE0-D3(BJ)": 1.783}, {"member": "VCl3(NMe2) (X = NMe2, dimethylamido)", "PBE0-D3(BJ)": 1.785}, {"member": "VCl3(NEt2) (X = NEt2, diethylamido)", "PBE0-D3(BJ)": 1.782}, {"member": "VCl3(NiPr2) (X = NiPr2, diisopropylamido)", "PBE0-D3(BJ)": 1.781}, {"member": "VCl3(hmds) (X = hmds, bis(trimethylsilyl)amido)", "PBE0-D3(BJ)": 1.784}, {"member": "VCl3(OH) (X = OH, hydroxo)", "PBE0-D3(BJ)": 1.732}, {"member": "VCl3(OEt) (X = OEt, ethoxo)", "PBE0-D3(BJ)": 1.707}, {"member": "VCl3(OiPr) (X = OiPr, isopropoxo)", "PBE0-D3(BJ)": 1.705}, {"member": "VCl3(OtBu) (X = OtBu, tert-butoxo)", "PBE0-D3(BJ)": 1.694}, {"member": "VCl3(OSiMe3) (X = OSiMe3, trimethylsiloxo)", "PBE0-D3(BJ)": 1.695}, {"member": "VCl3(SH) (X = SH, sulfanyl)", "PBE0-D3(BJ)": 2.183}, {"member": "VCl3(SMe) (X = SMe, methanethiolato)", "PBE0-D3(BJ)": 2.16}]}]}